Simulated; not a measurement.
{"formula": "CsCl", "space_group": "Pm-3m", "property": "the optical frequencies, with the atoms that move in each", "method": {"name": "lattice dynamics at Γ, starting from the crystal as relaxed in BLYP", "program": "our DFT code", "run_in": "BLYP", "as_run": ["Our DFT code calculated the vibrations at Γ by perturbation theory in BLYP, for the relaxed crystal."], "in_general": "The harmonic frequencies at the zone centre of the primitive cell are calculated in the ground state's own method and magnetic order, for a metal or an insulator. They leave out the longitudinal shift, anharmonicity and the rest of the zone, so they can't show that a crystal is stable. Against 15 or more crystals' measurements, r²SCAN's and HSE06's highest frequency was typically 2 or 3% off, more if soft. Our DFT code gives the force constants, or VASP the forces on displaced atoms, from which our own scripts take them. The scripts impose the crystal's symmetry and the acoustic sum rule, and find the modes."}, "notes": ["Our DFT code calculated the vibrations at Γ by perturbation theory in BLYP, for the relaxed crystal."], "structure": {"cell": {"a": 4.316}, "sites": [["Cs", "1a", 0, 0, 0], ["Cl", "1b", 0.5, 0.5, 0.5]], "relaxed_in": "BLYP", "starting_structure": "a measured one from the Crystallography Open Database"}, "values": {"lowest_optical_vibration_at_Γ_in_cm⁻¹": 61, "highest_vibration_at_Γ_without_the_longitudinal_shift_in_cm⁻¹": 61}, "notes_on_the_results": {"notes": ["Optical vibrations at Γ in cm⁻¹: 61 (×3). Its kinetic energy is 79% Cl and 21% Cs. In a polar crystal these are the transverse frequencies.", "Each element's frequency in cm⁻¹, if one of its atoms moved in every primitive cell, all in step, with the other atoms held, as a root mean square over sites and directions: Cs 28 and Cl 54. The root mean square of all the frequencies at Γ, with the three acoustic ones as zero, is 43 cm⁻¹."]}, "run_times": {"this_calculation": ["Our DFT code, BLYP DFPT Γ-point phonons with their ground state (2 atoms, 108 k-points): 7 s on 4 vCPUs (Intel Xeon)."]}}